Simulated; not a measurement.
{"material": "amorphous Si₅₃H₂₆N₁₁C₁₀ at 2.254 g/cm³", "nominal_atomic_percent": {"C": 10.0, "H": 26.0, "N": 11.0, "Si": 53.0}, "how_its_cells_were_made": "Learned potentials (NEPs) cooled 6 melts of about 120 atoms (starting temperature 3100 to 3600 K) at 6.7 to 31 K/ps, at the stated density. Of several coolings of each, the amorphous one of lowest energy was annealed by the learned potential PET-MAD. The amorphous ones were 5 from NEP89 and 1 from the NEP fitted to PBEsol. VASP, in r²SCAN+rVV10 without spin, then relaxed each glass's atoms at 0 K. Springs hindered gas molecules from forming while it was hot. The density is an input. So fast a quench leaves far more dangling bonds than a real film has, and the composition may really crystallise or unmix.", "caution": "Some of these results are doubtful; see the notes after them.", "cell": "Number 1 of 6. One cell's values scatter about the glass's.", "atoms_in_the_cell": {"C": 12, "H": 31, "N": 13, "Si": 63}, "structure": {"method": "A learned potential's quench, last relaxed in r²SCAN+rVV10 by our DFT code.", "cubic_cell_side_angstrom": 11.615, "positions_angstrom": {"C": [[5.22, 8.97, 0.8], [3.33, 2.24, 11.6], [4.6, 4.36, 9.79], [4.87, 5.25, 1.34], [3.53, 5.12, 2.1], [5.13, 9.74, 3.84], [5.73, 8.59, 11.04], [4.48, 4.41, 8.26], [7.36, 4.39, 8.95], [7.26, 7.22, 5.93], [6.59, 6.77, 7.34], [7.84, 5.65, 9.73]], "H": [[3.67, 2.04, 10.59], [6.91, 3.67, 9.63], [3.36, 9.21, 10.27], [2.27, 2.5, 11.55], [4.76, 8.79, 3.45], [5.16, 3.49, 10.14], [5.82, 9.77, 1.23], [5.07, 5.26, 10.19], [3.61, 4.28, 10.24], [6.96, 6.18, 10.14], [5.27, 8.13, 1.49], [5.97, 6.01, 3.69], [7.29, 8.77, 2.74], [4.85, 6.17, 0.74], [6.74, 8.16, 11.13], [8.65, 5.13, 4.43], [3.19, 7.43, 4.21], [4.19, 9.32, 0.77], [3.37, 6.07, 2.64], [4.85, 10.53, 3.14], [1.65, 8.54, 8.68], [2.15, 8.03, 0.58], [6.21, 9.7, 3.88], [8.22, 3.88, 8.51], [3.88, 3.1, 0.37], [5.11, 7.82, 10.58], [2.56, 10.6, 8.44], [5.03, 4.44, 0.63], [6.53, 7.58, 5.21], [4.76, 3.45, 3.91], [1.25, 6.31, 1.55]], "N": [[9.03, 8.21, 8.0], [3.98, 7.25, 8.63], [9.09, 5.6, 7.01], [6.67, 4.36, 6.03], [1.86, 5.45, 8.95], [5.37, 11.27, 6.35], [2.82, 10.69, 5.28], [8.0, 10.11, 6.0], [10.11, 8.38, 5.41], [2.94, 5.94, 6.32], [1.39, 8.3, 5.9], [6.11, 9.43, 8.23], [4.28, 8.52, 6.3]], "Si": [[11.31, 2.82, 9.09], [5.99, 0.98, 1.92], [10.81, 2.21, 11.25], [0.9, 1.57, 6.13], [8.89, 11.28, 4.98], [0.23, 1.75, 2.6], [0.16, 5.09, 8.8], [1.74, 11.16, 11.56], [2.51, 1.67, 2.99], [2.86, 0.82, 5.06], [6.1, 10.05, 9.88], [1.55, 11.43, 9.16], [10.22, 8.36, 3.65], [2.97, 7.53, 5.67], [0.26, 3.76, 5.55], [4.88, 1.34, 6.16], [11.03, 11.1, 8.04], [0.65, 9.0, 2.87], [11.27, 0.25, 0.85], [11.55, 7.34, 5.62], [3.53, 0.76, 1.12], [5.24, 8.02, 7.68], [8.66, 2.86, 0.05], [8.63, 8.53, 6.29], [10.75, 8.44, 11.0], [0.26, 6.64, 3.41], [1.07, 9.06, 0.59], [1.35, 9.82, 5.0], [6.15, 4.91, 7.58], [3.66, 2.94, 7.41], [8.27, 6.65, 8.22], [3.27, 5.78, 8.01], [1.78, 6.2, 10.57], [10.37, 5.03, 2.58], [6.79, 10.68, 7.17], [8.55, 8.36, 2.07], [8.9, 5.17, 11.21], [9.71, 1.53, 7.91], [2.54, 4.37, 5.6], [9.33, 10.33, 0.93], [1.71, 1.94, 8.3], [8.9, 1.89, 5.72], [8.4, 6.04, 1.65], [0.15, 3.69, 1.21], [10.26, 2.92, 3.93], [8.62, 2.28, 2.32], [1.99, 5.13, 0.98], [6.57, 2.94, 3.11], [10.12, 9.15, 8.94], [6.88, 1.32, 11.38], [6.36, 5.2, 2.5], [10.8, 5.46, 6.78], [10.99, 6.15, 10.71], [2.75, 8.07, 9.56], [6.71, 2.72, 5.43], [7.73, 0.57, 8.69], [11.22, 11.22, 5.68], [3.36, 3.81, 3.47], [8.03, 11.01, 10.72], [8.17, 11.61, 2.65], [4.42, 10.06, 5.5], [5.51, 0.86, 9.5], [7.94, 5.51, 5.68]]}}, "density": {"method": "It's an input.", "g_per_cm3": 2.25}, "pressure": {"method": "The static pressure at that density, in r²SCAN+rVV10 by our DFT code.", "known_error": "It was within 1.5 GPa of VASP's in 19 films. It depends on the quench, and isn't a prediction of a deposited film's stress.", "gpa": 1.1}, "thermal_conductivity": {"method": "Calculated by the harmonic theory of Allen and Feldman, in r²SCAN+rVV10 without spin, by our plane-wave PAW DFT code. That relaxed the cell's atoms again at its volume, to 0.003 eV/Å, and found its force constants by perturbation theory, at 500 eV and the k-point (¼, ¼, ¼). They were interpolated to 4×4×4 wavevectors. The long-ranged forces of the Born charges are left out in this cell, where the filled and empty levels at that k-point, which may be a defect's, lie within 0.5 eV, and the levels there are smeared by 0.05 eV. A mode's diffusivity sums its couplings to the others by the heat flux, and we gave that sum's delta function a Gaussian's standard deviation of 1.3 meV, which is four spacings of the lower half of the modes. The modes have Bose–Einstein statistics, and the structure is frozen at every temperature. Anharmonicity, the long free paths of sound waves, any electrons' heat and a film's interfaces are left out.", "known_error": "It failed its check, and can read far too low. For 17 films of silicon nitride, silicon and carbon at room temperature, it gave a median 0.7 of the measured value, and 0.4 to 1.0 for eight in ten. It told them apart no better than one constant does. Hydrogenated silicon came out at a third of the measured value, and a bulk diamond-like carbon at under a tenth. Three carbon films read 0.8 to 1.5 at room temperature, and 0.4 to 0.9 at 100 K.", "cautions": ["Some of these results are doubtful; see the notes after them."], "at_300_k_w_per_m_k": 0.677, "along_x_y_and_z_at_300_k_w_per_m_k": [0.729, 0.701, 0.6], "by_temperature_w_per_m_k": {"100 K": 0.379, "150 K": 0.513, "200 K": 0.593, "250 K": 0.644, "300 K": 0.677, "400 K": 0.715, "500 K": 0.735, "600 K": 0.747}, "notes_on_the_results": {"cautions": ["In this cell, halving or doubling the Gaussian changes the value at 100 K by 11%."]}}, "notes_on_the_results": {"caution": ["Some or all of this glass's cells have partly unmixed, into domains about as wide as a cell. So the values can depend on the cell's size, and needn't be a uniform glass's."]}, "run_times": ["r²SCAN+rVV10 relaxation, perturbation theory and Allen–Feldman sums in our DFT code (119 atoms): 689 s on 16 vCPUs (AMD EPYC)."]}